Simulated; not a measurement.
{"formula": "BiP2O6", "space_group": "Cmcm", "property": "relaxed structure and formation energy", "method": {"name": "r²SCAN", "program": "dft", "known_error": "On oxides and halides in our tests, it missed measured formation enthalpies by 0.07 eV per atom and volumes by 1% on average. Its competing phases and elements may have used any of our builds. Put on one zero, their energies agreed within 0.13 meV per atom in nine of ten, but about one magnetic run in fifty ended in another state."}, "notes": ["A learned potential took the relaxation's first steps, and DFT finished it. No distortion of lower symmetry was looked for, except any that an order of spins or orbitals brings, so the crystal may be unstable against one.", "The values with spin–orbit coupling rest on a further run, with no atom moved. All the others leave it out. In our tests on four compounds of Pb, formation energies lay 0.12 eV per atom below measured enthalpies on average without the coupling, and 0.03 below with it.", "The hull is built from a list of measured and predicted phases of these elements, in the same method. Most of those were relaxed by a learned potential and then loosely by DFT, which in a few left the potential's cell as it was.", "Without spin–orbit coupling, which lowers free atoms of Tl, Pb, Bi and Po, the cohesive energy is too high.", "A label such as O1 counts that element's sites, in the structure's order.", "The formation energy is relative to rhombohedral Bi, black P (measured enthalpies usually start from red P or else from white P, which lies higher) and O₂ molecules.", "Our list of phases has no other structure of this formula, so none was compared."], "caution": "Some of these results are doubtful; see the notes after them.", "values": {"formation_energy_eV_per_atom": -1.992, "energy_above_hull_meV_per_atom": 106, "cohesive_energy_eV_per_atom": 4.89, "band_gap_eV": 0.0, "states_at_fermi_level_per_eV_per_atom": 0.05, "unenhanced_sommerfeld_coefficient_mJ_per_K2_per_mol_of_atoms": 0.12, "density_g_per_cm3": 4.65, "volume_Å3_per_atom": 14.56, "magnetic_order": "none", "formation_energy_with_spin_orbit_eV_per_atom": -1.962, "band_gap_with_spin_orbit_eV": 0.0, "states_at_fermi_level_with_spin_orbit_per_eV_per_atom": 0.05, "dimensions_of_bonding": 3, "is_polar": false, "nearest_neighbours_Å": {"P–O": 1.49, "Bi–O": 2.3}, "neighbours": {"Bi": "4 O (2 at 2.30 and 2 at 2.46 Å) and 2 Bi at 3.06 Å [BiO₄ square, angles 83 to 101°]", "P": "4 O (2 at 1.49 and 2 at 1.61 Å)", "O1": "2 P at 1.61 Å (135° apart)", "O2": "1 P at 1.49 Å and 1 Bi at 2.30 Å (P–O–Bi 157°)", "O3": "1 P at 1.49 Å and 1 Bi at 2.46 Å (P–O–Bi 144°)"}, "lowest_mixture_of_other_formulas": [{"formula": "Bi2P4O13", "space_group": "C2/c", "share_of_atoms": 0.974, "formation_energy_eV_per_atom": -2.153, "structure_is_from": "the Materials Project"}, {"formula": "P", "share_of_atoms": 0.017}, {"formula": "Bi", "share_of_atoms": 0.009}], "energy_above_that_mixture_meV_per_atom": 106}, "structure": {"cell": {"a": 11.295, "b": 9.226, "c": 5.028}, "sites": [["Bi", "4c", 0, 0.0946, 0.25], ["P", "8g", 0.201, 0.4147, 0.25], ["O", "8e", 0.354, 0, 0], ["O", "8g", 0.1478, 0.2669, 0.25], ["O", "8g", 0.1677, 0.9247, 0.25]], "relaxed_in": "r²SCAN", "before_relaxation": {"source": "a calculated one from the Alexandria database", "space_group": "Cmcm", "cell": {"a": 11.309, "b": 9.378, "c": 5.078}, "sites": [["Bi", "4c", 0, 0.0942, 0.25], ["P", "8g", 0.2003, 0.4151, 0.25], ["O", "8e", 0.3549, 0, 0], ["O", "8g", 0.146, 0.2691, 0.25], ["O", "8g", 0.1672, 0.9242, 0.25]]}}, "notes_on_the_results": {"notes": ["The states at the Fermi level are averaged over about 0.1 eV. Its bands overlap so little that this average may be what gives it most of them, so they and the Sommerfeld coefficient are only rough.", "Through its 4 O, Bi shares corners with 4 P. Through its 4 O, P shares corners with 2 Bi and 2 P (P–O–P 135°).", "No moments survive from a start with parallel spins.", "It has no gap, as the valence and conduction bands overlap, by at least 0.08 eV.", "With spin–orbit coupling it has no gap, as the valence and conduction bands overlap by at least 0.12 eV. Without it there is none, as they overlap by at least 0.08 eV. The two overlaps come from different k-points, so a change in them needn't all be the coupling's.", "Its bands, in r²SCAN, touch or overlap only slightly, and that functional can close a real gap."]}, "run_times": {"relaxation_and_ground_state": ["The learned potential PET-MAD, first guess at the structure, which DFT may not use (18 atoms): 14 s on 4 vCPUs (AMD EPYC).", "r²SCAN single point, 3 runs (18 atoms): from 11 s (80 k-points, light settings) to 16 s (80 k-points, spin-polarised, light settings) on 4 vCPUs (AMD EPYC), summing to 43 s.", "r²SCAN single point (18 atoms, 336 k-points): 12 s on 16 vCPUs (AMD EPYC).", "r²SCAN relaxation (18 atoms, 168 k-points, 8 steps): 16 s on 16 vCPUs (AMD EPYC).", "r²SCAN single point with band energies, 4 runs (18 atoms, 192 k-points): from 9 s (bands at 20 k-points) to 17 s (bands at 465 k-points) on 16 vCPUs (AMD EPYC), summing to 54 s.", "r²SCAN single point with density of states (18 atoms, 90 k-points, 720-point k-mesh for the density of states): 14 s on 16 vCPUs (AMD EPYC).", "r²SCAN+SOC single point with density of states (18 atoms, 90 k-points, 720-point k-mesh for the density of states): 36 s on 16 vCPUs (AMD EPYC).", "r²SCAN+SOC single point with band energies (18 atoms, 90 k-points, bands at 12 k-points): 15 s on 16 vCPUs (AMD EPYC).", "Together these used 43 vCPU-minutes."]}}